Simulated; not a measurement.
{"formula": "Cs2NaLuBi2", "space_group": "Ibam", "property": "relaxed structure and formation energy", "method": {"name": "r²SCAN+rVV10", "program": "our DFT code"}, "notes": ["A learned potential took the relaxation's first steps, and DFT finished it. No distortion of lower symmetry was looked for, except any that an order of spins or orbitals brings, so the crystal may be unstable against one.", "The values with spin–orbit coupling rest on a further run, with no atom moved. All the others leave it out. In our tests on six compounds, our DFT code and VASP differed by 0.01 eV per atom on average in the coupling's effect on the formation energy.", "The hull is built from a list of measured and predicted phases of these elements, in the same method. Most of those were relaxed by a learned potential and then loosely by DFT, which in a few left the potential's cell as it was.", "Without spin–orbit coupling, which lowers free atoms of Tl, Pb, Bi and Po, the cohesive energy is too high.", "The formation energy is relative to bcc Cs, bcc Na, hcp Lu (ferromagnetic in r²SCAN+rVV10, unlike the real metal; the moments lower that metal by about 25 meV per Lu atom) and rhombohedral Bi.", "Our list of phases has no other structure of this formula, so none was compared.", "Without spin–orbit coupling, the gap in r²SCAN+rVV10 of a compound of Pb, Bi or Po can be far wider than the real one, as it is in PbTe and Bi₂Te₃.", "With spin–orbit coupling a gap in r²SCAN+rVV10 is usually too narrow, so it needn't be nearer the real one than the gap without."], "structure": {"cell": {"a": 7.598, "b": 17.593, "c": 7.508}, "sites": [["Cs", "8j", 0.2181, 0.1788, 0], ["Na", "4a", 0, 0, 0.25], ["Lu", "4b", 0.5, 0, 0.25], ["Bi", "8j", 0.2239, 0.4047, 0]], "relaxed_in": "r²SCAN+rVV10", "before_relaxation": {"source": "a guess, made by putting other elements into another crystal's structure, and relaxing or resizing it with learned potentials", "space_group": "Ibam", "cell": {"a": 7.708, "b": 17.833, "c": 7.623}, "sites": [["Cs", "8j", 0.2232, 0.1763, 0], ["Na", "4a", 0, 0, 0.25], ["Lu", "4b", 0.5, 0, 0.25], ["Bi", "8j", 0.2242, 0.4078, 0]]}}, "values": {"formation_energy_eV_per_atom": -0.741, "energy_above_hull_meV_per_atom": 0, "cohesive_energy_eV_per_atom": 2.8, "band_gap_eV": 1.22, "gap_is_direct": false, "least_direct_gap_eV": 1.55, "density_g_per_cm3": 5.84, "volume_Å3_per_atom": 41.82, "magnetic_order": "none", "formation_energy_with_spin_orbit_eV_per_atom": -0.728, "band_gap_with_spin_orbit_eV": 1.07, "least_direct_gap_with_spin_orbit_eV": 1.32, "dimensions_of_bonding": 3, "is_polar": false, "nearest_neighbours_Å": {"Lu–Bi": 3.04, "Na–Bi": 3.28, "Cs–Bi": 3.97}, "neighbours": {"Cs": "5 Bi at 3.97 to 4.11 Å, 2 Na at 4.02 Å, 2 Lu at 4.24 Å and 4 Cs (2 at 4.54 and 2 at 4.55 Å) [1 more Bi at 4.84 Å]", "Na": "4 Bi at 3.28 Å, 2 Na at 3.75 Å, 2 Lu at 3.80 Å and 4 Cs at 4.02 Å", "Lu": "4 Bi at 3.04 Å, 2 Lu at 3.75 Å, 2 Na at 3.80 Å and 4 Cs at 4.24 Å", "Bi": "2 Lu at 3.04 Å, 2 Na at 3.28 Å and 5 Cs at 3.97 to 4.11 Å [1 more Cs at 4.84 Å]"}, "lowest_mixture_of_other_formulas": [{"formula": "Cs3LuBi2", "space_group": "Ibam", "share_of_atoms": 0.667, "formation_energy_eV_per_atom": -0.687, "structure_is_from": "our own calculations"}, {"formula": "Na3Bi", "space_group": "P6_3/mmc", "share_of_atoms": 0.222, "formation_energy_eV_per_atom": -0.495, "structure_is_from": "the Materials Project"}, {"formula": "LuBi", "space_group": "Fm-3m", "share_of_atoms": 0.111, "formation_energy_eV_per_atom": -0.929, "structure_is_from": "the Materials Project"}], "energy_above_that_mixture_meV_per_atom": -70}, "notes_on_the_results": {"notes": ["The relaxed crystal is itself among the listed phases, one built by analogy with a form of Cs₂NaInBi₂.", "No moments survive from a start with parallel spins.", "The band gap is indirect, from a point near k = (0.5, 0, 0) to Γ. The least direct gap lies at a point near k = (0.54, 0, 0). Here k is in the reciprocal axes of the conventional cell."], "on_the_method": {"known_error": "On compounds with a large volume per atom in our tests, it missed measured formation enthalpies by 0.06 eV per atom and volumes by 1.7% on average. Its competing phases and elements may have used any of our builds. Put on one zero, their energies agreed within 0.13 meV per atom in nine of ten, but about one magnetic run in fifty ended in another state."}}, "run_times": {"relaxation_and_ground_state": ["The learned potential PET-MAD, first guess at the structure, which DFT may not use (12 atoms): 9 s on 4 vCPUs (AMD EPYC).", "Our DFT code, r²SCAN+rVV10 single point, 2 runs (12 atoms): 20 s (16 k-points) and 34 s (3×3×3 k-mesh, spin-polarised) on 4 vCPUs (Intel Xeon).", "Our DFT code, r²SCAN+rVV10 relaxation, 2 runs (12 atoms): 10 s (75 k-points, 2 steps) and 11 s (3×3×3 k-mesh, 6 steps) on 16 vCPUs.", "Our DFT code, r²SCAN+rVV10 single point with band energies, 2 runs (12 atoms, 3×3×3 k-mesh): 8 s (bands at 37 k-points) and 10 s (bands at 46 k-points) on 16 vCPUs (AMD EPYC).", "Our DFT code, r²SCAN+rVV10 single point with band energies (12 atoms, 3×3×3 k-mesh, bands at 10 k-points): 32 s on 4 vCPUs (Intel Xeon).", "Our DFT code, r²SCAN+rVV10+SOC single point with band energies, 2 runs (12 atoms, 16 k-points): 15 s (with a search for the band edges over many further k-points) and 28 s (bands at 12 k-points) on 16 vCPUs.", "Together these used 28 vCPU-minutes."]}}